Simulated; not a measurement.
{"formula": "Cu4Au2Al", "space_group": "Cmmm", "property": "orbital make-up of the electronic states", "method": {"name": "r²SCAN, with Löwdin's projections of the states", "program": "our DFT code", "known_error": "In our tests on 61 crystals, our DFT code and VASP agreed within 0.05 eV on a centre and 1 point on a share nine times in ten, but another choice of orbitals often changes a share by 10 to 60% of itself, and typically moves a centre by 0.1 eV, or by 0.3 for an early metal's d and 0.7 for a metal's p."}, "notes": ["Our DFT code projects the states on free atoms' orbitals, made orthogonal by Löwdin's method, and our own script averages over energy, so counts and shares are approximate.", "A shell's centre is the mean energy of the middle 80% of its filled states, over all its element's atoms, and its marks are the means around their 10% and 90% points. Its count includes its share of the bonds, so a formally empty shell has one too.", "Energies are from the Fermi level, and states are counted down to −12 eV, or −17 for Al 3p. A shell may have gaps between its marks, so its centre is a mean and needn't be a level. Weight in a distant band can pull a mark far out, and the centre too.", "Densities of states are of both spins, and are converged to about 5%, except beside narrow peaks and in dips. Those at the Fermi level are averaged over about 0.1 eV, so beside a steep edge they take in its tail.", "These states are calculated without spin–orbit coupling, which would split Au 5d."], "caution": "Some of these results are doubtful; see the notes after them.", "values": {"filled_shells": {"Cu 3d": {"electrons_per_atom": 9.8, "centre_eV": -3.07, "lower_mark_eV": -4.7, "upper_mark_eV": -2.1}, "Au 5d": {"electrons_per_atom": 9.7, "centre_eV": -5.12, "lower_mark_eV": -6.5, "upper_mark_eV": -2.7}, "Al 3p": {"electrons_per_atom": 2.7, "centre_eV": -4.52, "lower_mark_eV": -7.8, "upper_mark_eV": -0.5}}, "states_at_the_fermi_level_per_eV_per_atom": 0.34, "mean_states_per_eV_per_atom_in_ranges_from_the_fermi_level": {"−1.5 to 0 eV": 0.3, "−0.3 to 0 eV": 0.33, "0 to 0.3 eV": 0.31, "0 to 1.5 eV": 0.26}, "shares_at_the_fermi_level_percent": {"Al 3p": 27, "Cu 3d": 20, "Au 5d": 10, "the rest": 43}, "states_at_the_fermi_level_per_eV_per_atom_of_its_element": {"Cu 3d": 0.12, "Au 5d": 0.12, "Al 3p": 0.63}}, "structure": {"cell": {"a": 6.903, "b": 8.126, "c": 3.539}, "sites": [["Cu", "4e", 0.25, 0.25, 0], ["Cu", "4j", 0, 0.2299, 0.5], ["Au", "4h", 0.2903, 0, 0.5], ["Al", "2a", 0, 0, 0]], "relaxed_in": "r²SCAN", "starting_structure": "a calculated one from the Alexandria database"}, "ground_state": {"method": "r²SCAN", "program": "our DFT code", "energy_above_hull_meV_per_atom": 63, "magnetic_order": "none"}, "notes_on_the_results": {"notes": ["Within 1.5 eV of the Fermi level the density of states, per eV and atom and averaged over about 0.1 eV, is highest (0.39) at the lower end of that range. Within 1.5 eV of the Fermi level it is lowest (0.21) at +1.35 eV.", "The rest of the states lies in shells that aren't named, such as most elements' outer s, or in no orbital, as between the atoms. At the Fermi level it is so large that the named shells are a poor description. Most metals' empty p shells aren't projected on, so their neighbours' counts and shares take in part of that weight."]}, "run_times": {"this_property": ["Our DFT code, r²SCAN single point with density of states (7 atoms, 490 k-points, 3,211-point k-mesh for the density of states): 22 s on 16 vCPUs (AMD EPYC)."]}}